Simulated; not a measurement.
{"subject": "Diffusion of one In adatom on bare α-quartz SiO₂(0001), closed by siloxane bridges", "series": ["Adatoms on bare α-quartz SiO₂(0001), closed by siloxane bridges, in which the adatom changes", "In adatoms on bare faces of compounds and semiconductors, in which the substrate changes"], "substrate": "The cell has H₁₄O₇₇Si₃₅ and one adatom, in 12.88 × 12.88 Å at 120°, and is 23.4 Å high. The slab was cut from the bulk crystal, with five planes of Si. Its lowest layers are held at the bulk's places, and their cut bonds are capped with OH. Its top was annealed with the learned potential PET-MAD-S 1.6, and r²SCAN+rVV10 then chose among several forms. Its lattice constants are r²SCAN+rVV10's. Its highest filled level lies at its back. The clean slab was relaxed in each semilocal method, also from one random shake, which found nothing lower by over 0.02 eV.", "method": {"r²SCAN+rVV10": "Plane-wave PAW in the DFT code, with a cutoff of 570 eV (the middle of a smooth one), 2 × 2 k-points centred on Γ, Gaussian smearing of 0.01 eV extrapolated to zero, and a dipole correction. Spin is collinear, with a free moment. Each site and saddle is converged to 0.03 eV/Å on DFT's own forces, and each saddle's DFT curvature along its path is negative or nearly zero, unless a doubt says otherwise. Forces had an SCF tolerance of 1e-6 eV an atom, which is looser than the default. Each energy had the default, and the program's search for lower electronic states.", "rev-vdW-DF2": "Converged in the same way in the same cell, with a cutoff of 510 eV. r²SCAN+rVV10's points didn't give its barriers, so it had a search of its own, from those paths.", "PBEsol": "Converged in the same way in the same cell, with a cutoff of 510 eV. Its points began at r²SCAN+rVV10's, and it had no search of its own for other sites or paths.", "HSE06+D3(BJ)": "Single points on r²SCAN+rVV10's structures, at 510 eV, with the search for lower electronic states. D3 has its published weights, under which its coefficients can jump along a path, so the barriers are HSE06's without it. Only each route's highest saddle was repeated.", "search": "The learned potential PET-MAD-S v1.6.0, corrected to this case's 295 r²SCAN+rVV10 points, proposed the structures. From 18 unlike places it found 8 sites and traced 11 paths between sites. Exchange with the surface's atoms isn't covered. Every energy here is DFT's, but which sites a saddle joins, and the stability of each point in other directions, rest on that corrected potential. Routes that stop at a minimum beneath the surface weren't sought.", "left_out": "The energies have no zero-point or thermal part, and no spin–orbit coupling. The cell is neutral, and the surface has no defects but those named."}, "known_errors": ["Against 87 measured barriers on flat faces, mostly of metals, r²SCAN+rVV10's median error is 26% (0.08 eV), more often too high than too low, which misses our mark of 20%. Between cases that share an adatom or a substrate and differ by over 0.1 eV, it has the right order in 169 of 186 pairs, with a mean error of 47% of the mean difference. The measurements have errors too, and those of different laboratories sometimes differ severalfold. Only 9 of them aren't on metals (Ge(001), Si(001), TiO2(110), graphene), and there the median error is 31% (0.09 eV), or 26% in PBEsol.", "Against 26 measured adsorption energies of metal atoms, nearly all on metals, r²SCAN+rVV10's median error is 26% (0.53 eV; always guessing the measured median gives 15%), and it binds too strongly in 21. That misses our mark of 10%.", "A harder search from other starts, begun on another potential, was made for 19 random cases of this sort (4 slower ones, on the less symmetric faces above all, had not ended, and may do worse). It changed 1 of 18 barriers by over 0.03 eV (+0.12 eV), and 3 more had a value in only one of the searches. Rearranged structures are only met by chance, and it met one over 0.1 eV below the usual search's lowest in 4 of those cases. In one its lowest site was 0.1 eV (3%) lower.", "Thicker or wider slabs of this sort weren't tried with an adatom."], "meanings": "An adsorption energy is from the clean slab and the free atom, and is negative where the atom binds. A barrier for hopping is the highest saddle on the lowest route that was found from the adatom's lowest site to a copy of it, less that site's energy. A structure counts as rearranged, and not as a site, if an atom of the slab has left its place, or if the adatom lies over 2 Å below where it would touch the slab from above (by covalent radii).", "doubts": ["Some of these results are doubtful; see the notes after them."], "energies_eV": {"barrier for hopping, in the easiest direction": {"r²SCAN+rVV10": 0.07, "PBEsol": 0.057, "HSE06": 0.021}, "adsorption energy": {"r²SCAN+rVV10": -0.289, "rev-vdW-DF2": -0.266, "PBEsol": -0.147, "HSE06+D3(BJ)": -0.442}}, "not_found": ["rev-vdW-DF2 has no barrier for hopping in the easiest direction, as it didn't converge on a saddle at the top of the path.", "r²SCAN+rVV10 has no barrier for hopping in any other direction, as it didn't converge on a saddle at the top of the path.", "rev-vdW-DF2 has no barrier for hopping in any other direction, as it didn't converge on a saddle at the top of the path."], "agreement_between_methods": ["The barrier for hopping spans 0.049 eV among these 3 methods, or 99% of their mean size.", "The adsorption energy spans 0.295 eV among these 4 methods, or 103% of their mean size.", "They agree on the sign of each energy that more than one of them gives."], "rates_per_second": {"about": "At 25, 100, 250 and 400 °C, for crossing one copy of that saddle from the site that its barrier counts from, by transition-state theory with no tunnelling or recrossing. The prefactors haven't been checked against measurements, and an error of 0.1 eV in a barrier changes a rate 49-fold at 25 °C and 5.6-fold at 400 °C.", "hopping, in the easiest direction": {"prefactor": "6.2e12, 7.8e12, 1.1e13, 1.4e13 (assumed to be kT/h, so these rates may be tenfold off or more)", "note": "The barrier is under 3 kT from 25 °C in r²SCAN+rVV10, PBEsol and HSE06. The motion is then no longer by separate hops, and the rate is only a scale.", "r²SCAN+rVV10": "4.1e11, 8.8e11, 2.3e12, 4.2e12", "PBEsol": "6.8e11, 1.3e12, 3.1e12, 5.3e12", "HSE06": "2.7e12, 4.0e12, 6.8e12, 9.8e12", "fastest_over_slowest": "6.7, 4.6, 3, 2.3"}}, "routes_in_r²SCAN+rVV10": {"barrier for hopping, in the easiest direction": "On the corrected potential the route has 6 moves, of 0.4, 2.1, 0.7, 0.6, 1.3 and 0.4 Å, and advances by (0.9, -4.8) Å."}, "sites_and_saddles_in_r²SCAN+rVV10": {"lowest site": {"nearest_neighbours_A": "1 O at 3.05, 1 O at 3.21, 1 O at 3.67, 1 O at 3.83, 1 Si at 4.00", "height_over_the_clean_slab's_outermost_atom_A": 2.59, "most_displaced_atom_of_the_slab": "O, by 0.04 Å", "adatom's_Bader_charge_e": 0.08, "adatom's_Hirshfeld_moment_muB": 0.84, "cell's_moment_muB": 1.0, "highest_filled_and_lowest_empty_level_at_the_sampled_k_points_from_the_vacuum_eV": {"r²SCAN+rVV10": [-2.99, -2.44], "HSE06+D3(BJ)": [-3.1, -2.16]}, "atoms_around_the_adatom_A": "In 0.00 0.00 0.00; O -0.04 -1.61 -2.59; O 1.01 1.47 -2.67; O -2.15 0.86 -2.85; O 2.45 -0.74 -2.84; Si 1.42 -1.89 -3.22; Si 2.37 0.82 -3.23; O -2.66 -1.71 -2.67"}, "saddle of the hop in the easiest direction": {"energy_over_the_lowest_site_eV": 0.07, "nearest_neighbours_A": "1 O at 3.29, 1 O at 3.40, 1 O at 3.60, 1 Si at 3.93, 1 Si at 4.08, 1 O at 4.14", "height_over_the_clean_slab's_outermost_atom_A": 2.86, "most_displaced_atom_of_the_slab": "O, by 0.04 Å", "adatom's_Bader_charge_e": 0.06, "adatom's_Hirshfeld_moment_muB": 0.87, "cell's_moment_muB": 1.0, "highest_filled_and_lowest_empty_level_at_the_sampled_k_points_from_the_vacuum_eV": {"r²SCAN+rVV10": [-3.01, -2.42], "HSE06+D3(BJ)": [-3.12, -2.16]}, "adatom's_rough_share_of_the_motion_along_the_path": 1.0, "atoms_around_the_adatom_A": "In 0.00 0.00 0.00; O 1.45 0.09 -2.95; O -0.52 1.78 -2.85; O -1.70 -0.51 -3.12; Si 0.93 1.52 -3.49; Si -1.80 1.04 -3.51; O 0.40 -2.98 -2.85"}}, "in_the_other_searches": {"rev-vdW-DF2": {"lowest site": {"nearest_neighbours_A": "1 O at 3.12, 1 O at 3.31, 1 O at 3.68, 1 O at 3.94, 1 Si at 4.10", "size_of_the_adatom's_moment_muB": 0.8}}}, "clean_surface": {"band_edges_on_a_Γ_centred_3x3_mesh_from_the_vacuum_eV": {"r²SCAN+rVV10": [-8.75, -2.25], "HSE06+D3(BJ)": [-9.68, -1.99]}, "the_same_at_the_k_points_of_the_adatom's_runs,_which_can_miss_the_edges": {"r²SCAN+rVV10": [-8.75, -2.25], "HSE06+D3(BJ)": [-9.68, -1.99]}}, "free_atom": {"moment_muB": {"r²SCAN+rVV10": 1.0, "rev-vdW-DF2": 1.0, "PBEsol": 1.0, "HSE06+D3(BJ)": 1.0}}, "notes_on_the_results": {"doubts": ["The search in r²SCAN+rVV10 ended with a site or path that DFT hadn't converged and that might change a barrier."]}, "run_times": ["r²SCAN+rVV10 relaxation of a clean slab (126 atoms): 133 s on 16 vCPUs (AMD EPYC).", "search for sites and paths on the learned potential PET-MAD-S v1.6.0 (127 atoms): 1,027 s on 16 vCPUs (AMD EPYC).", "r²SCAN+rVV10 single points that steer the search in the DFT code, 29 runs (127 atoms): 95 to 1,195 s each on 16 vCPUs (AMD EPYC, AMD EPYC 9755, Intel Xeon).", "search for sites and paths on the learned potential PET-MAD-S v1.6.0, corrected to the DFT points so far, 24 runs (127 atoms): 526 to 11,653 s each on 16 vCPUs (AMD EPYC, Intel Xeon).", "r²SCAN+rVV10 points that settle a minimum, and its search for lower states, in the DFT code (127 atoms): 1,452 s on 16 vCPUs (Intel Xeon).", "r²SCAN+rVV10 points that settle a saddle, and its search for lower states, in the DFT code, 9 runs (127 atoms): 336 to 18,762 s each on 16 vCPUs (AMD EPYC, Intel Xeon).", "r²SCAN+rVV10 points that settle a saddle, and its search for lower states, in the DFT code, 19 runs (127 atoms): 40 to 390 s each on one H100.", "r²SCAN+rVV10 single points that steer the search in the DFT code (127 atoms): 18 s on one H100.", "r²SCAN+rVV10 points that settle a minimum, and its search for lower states, in the DFT code, 4 runs (127 atoms): 47 to 125 s each on one H100.", "r²SCAN+rVV10 single point of a clean slab, with the search for lower states, in the DFT code (126 atoms): 94 s on 16 vCPUs (AMD EPYC).", "r²SCAN+rVV10 states of a free atom in the DFT code (1 atoms): 224 s on 8 vCPUs (AMD EPYC).", "r²SCAN+rVV10 single point of a clean slab, for its band edges, in the DFT code (126 atoms): 9 s on one H200.", "r²SCAN+rVV10 single points for the adatom's vibrations in the DFT code, 2 runs (127 atoms): 33 to 42 s each on one H100.", "rev-vdW-DF2 relaxation of a clean slab, 2 runs (126 atoms): 51 to 111 s each on 16 vCPUs (AMD EPYC).", "rev-vdW-DF2 single point of a clean slab, with the search for lower states, in the DFT code (126 atoms): 117 s on 16 vCPUs (AMD EPYC).", "rev-vdW-DF2 states of a free atom in the DFT code (1 atoms): 142 s on 8 vCPUs (AMD EPYC).", "rev-vdW-DF2 points that settle a saddle, and its search for lower states, in the DFT code, 37 runs (127 atoms): 47 to 197 s each on one H100.", "rev-vdW-DF2 points that settle a minimum, and its search for lower states, in the DFT code, 18 runs (127 atoms): 42 to 137 s each on one H100.", "rev-vdW-DF2 single points that steer the search in the DFT code, 42 runs (127 atoms): 10 to 22 s each on one H100.", "PBEsol relaxation of a clean slab, 2 runs (126 atoms): 35 to 86 s each on 16 vCPUs (AMD EPYC).", "PBEsol single point of a clean slab, with the search for lower states, in the DFT code (126 atoms): 106 s on 16 vCPUs (AMD EPYC).", "PBEsol states of a free atom in the DFT code (1 atoms): 118 s on 8 vCPUs (AMD EPYC).", "PBEsol points that settle a saddle, and its search for lower states, in the DFT code (127 atoms): 132 s on one H100.", "PBEsol points that settle a minimum, and its search for lower states, in the DFT code, 2 runs (127 atoms): 58 to 80 s each on one H100.", "HSE06+D3(BJ) single point of a clean slab, with the search for lower states, in the DFT code (126 atoms): 33 s on one H200.", "HSE06+D3(BJ) states of a free atom in the DFT code (1 atoms): 234 s on 8 vCPUs (AMD EPYC).", "HSE06+D3(BJ) single point of a clean slab, for its band edges, in the DFT code (126 atoms): 13 s on one H100.", "HSE06+D3(BJ) single points, with the search for lower states, in the DFT code (127 atoms): 98 s on one H100."]}